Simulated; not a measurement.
{"formula": "YScZn6", "space_group": "P4/mmm", "property": "optical response and colour of a metal", "method": {"name": "r²SCAN", "program": "dft", "known_error": "In our tests on 21 metals, its reflectance near 633 nm missed the measured one by 4 percentage points in the median, but by 19 to 28 in copper, TiN and AuAl₂, and in an earlier test by 38 in VN."}, "notes": ["The spectrum is that of independent particles, without local fields or spin–orbit coupling. The free electrons' damping isn't calculated, but taken as 0.1 eV. The transitions between bands are smeared by 0.1 eV, and their lifetimes, which would smooth peaks and dips, are left out.", "A reflectance is a flat surface's at normal incidence, and the colour is that of its mirror reflection in daylight. They and ε are means over polarisations. The film is free-standing and has that mean ε, and the sunlight is AM1.5G. The sphere is far smaller than the wavelength, and a value for a range is a mean over photon energy.", "The lowest plasmon is taken as the first energy at which ε₁ rises through zero with an ε₂ under 2, or under 5 if that zero is sharp. The strongest peak of energy loss can lie far higher. Over 8 eV ε₁ often grazes zero, so the plasmon can be many eV wide, and another zero could have counted. Its energy hasn't been tested against measurement."], "values": {"unscreened_plasma_energy_of_free_electrons_eV": 5.56, "polarisation_of_plasmon_and_onset": "none, as they are those of the mean ε", "lowest_plasmon_eV": 13.67, "interband_onset_eV": null, "reflectance_percent": {"450 nm": 56, "550 nm": 54, "633 nm": 51, "650 nm": 51}, "permittivity_at_633_nm": {"ε1": 7.2, "ε2": 21}, "interband_ε2": {"0.5 eV": 8.6, "0.75 eV": 7.2, "1 eV": 8.5, "1.25 eV": 12, "1.5 eV": 18, "2 eV": 21, "3 eV": 20, "5 eV": 7.0}, "colour_CIELAB": {"L*": 78, "a*": -1, "b*": -2, "C*": 3}, "sunlight_absorbed_by_an_opaque_piece_percent": 44, "daylight_through_a_10_nm_film_percent": 19, "width_of_hyperbolic_range_eV": 0.0, "absorption_of_a_small_sphere_in_water_um2_per_um3": {"400 to 700 nm": 11, "700 to 1350 nm": 6.9}, "mean_interband_ε2_from_800_to_2500_nm": 11}, "structure": {"cell": {"a": 4.556, "c": 6.431}, "sites": [["Y", "1a", 0, 0, 0], ["Sc", "1d", 0.5, 0.5, 0.5], ["Zn", "1b", 0, 0, 0.5], ["Zn", "1c", 0.5, 0.5, 0], ["Zn", "4i", 0, 0.5, 0.2661]], "relaxed_in": "r²SCAN", "starting_structure": "a calculated one from the Open Quantum Materials Database"}, "ground_state": {"method": "r²SCAN", "program": "dft", "energy_above_hull_meV_per_atom": 81, "magnetic_order": "none"}, "notes_on_the_results": {"notes": ["The mean ε₁ first rises through zero at 1.14 eV, but with an ε₂ of 12 that is too damped to count as a plasmon. The lowest zero that is sharp, or has little loss, is the plasmon at 13.67 eV.", "Up to 8 eV, the mean ε₂ of the transitions between bands has a local peak of 24 at 2.3 eV. It is already over 1 at 0.3 eV, the lowest energy that is looked at, so no onset is given. A clear window, in which it stays under 1 just above the plasmon, is looked for only where the plasmon lies under 5 eV.", "Between 0.5 and 5 eV, a small sphere of it in water absorbs with its most prominent peak at 1.08 eV, where its cross-section for each volume is 9.8 μm² per μm³ and ε is −3.7 + 11i for the polarisation that absorbs most. By 5 eV that cross-section has risen further, to 75. The sphere's plasmon needs ε₁ near −3.5 and a small ε₂.", "From 2.56 eV to 2.68 eV, ε₁ is negative for one polarisation and positive for another. But to count as hyperbolic it has to be larger in size than ε₂ in both, and no such range is 0.05 eV wide. Within that stretch it comes nearest at 2.63 eV, where ε is 0.85 + 23i across c and −0.91 + 22i along c."]}, "run_times": {"this_property": ["r²SCAN single point with independent-particle optics (8 atoms, 490 k-points, 245-point k-mesh for the optics, 99 bands, k·p interpolation between the k-points): 44 s on 4 vCPUs (AMD EPYC)."]}}